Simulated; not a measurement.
{"material": "amorphous SiO₂/largely crystalline HfO₂ with an oxide layer of 75% Al and 25% Hg", "family": "dipole layers between amorphous silica and largely crystalline hafnia", "design": {"dopant": "Al", "codopant": "Hg", "share": 25}, "added_cations_1e14_per_cm2": {"Al": 5.44, "Hg": 1.81}, "method": "Learned potentials made this structure. NEP89 quenched the two films, and PET-MAD relaxed them, and then, with every mass set to 25 u, melted the middle of the stack at 5000 K, held it at 3200 K for 4.5 ps, cooled it to 1400 K in 9 ps and then to 100 K, and relaxed it. r²SCAN at 500 eV (PAW, Γ point, dipole correction) then relaxed it for up to 12 steps, towards 0.12 eV/Å. Atoms tagged 0 stayed where the potentials put them, and those tagged 2 moved as one body. The undoped stacks' and crystalline oxides' values were calculated beforehand in the DFT code, with the same PAW files. A threshold shift is the vacuum step of a blank, which is the same stack with a layer of HfO₂, less this stack's.", "check_against_measurements": "This method missed its check: for six elements, differences between mean shifts were 0.32 V off, where 0.25 was allowed and predicting no change gives 0.44. That supports a large change's direction, and not its size. The other quantities are unchecked. Measured with Al alone, in other stacks: +40 mV for each 10¹⁴/cm² (Suarez-Segovia et al., IEEE Electron Device Letters), and +0.12 V for 0.56 nm of its oxide (Zheng et al., IEEE Transactions on Electron Devices, 2022). No measured shift was compared for Hg.", "limits": "There is no silicon channel, gate metal or fixed charge, and the layer was put at the interface by hand. The potentials have no explicit long-range electrostatics. PET-MAD's energies favour large dipoles more than r²SCAN's do, so it probably exaggerates differences between layers. The slab's free faces can set its gap. The melt's height is fixed by an assumed volume for each oxide, which the added thickness mostly repeats.", "note": "This is one small glass. Its step scatters from glass to glass by 0.6 to 1.2 V, depending on the layer, so only the mean of many is a prediction. A state's shares are as the DFT code divides it among the atoms, and another division would give other shares.", "zero_of_the_shifts": "The blank only adds HfO₂ to HfO₂, which should shift nothing, yet its vacuum step lies 0.26 ± 0.05 V from that of the stack with no layer, for an unknown cause. So the zero of these shifts is unsure by about that much, and those from the blank were mostly more negative than the measured ones.", "threshold_shift_of_all_cells_V": {"mean": -0.363, "standard_error": 0.088, "cells": 101, "mean_from_the_stack_with_no_layer": -0.082}, "left_out_of_the_mean_because": "the gap was under 0.2 eV", "r2SCAN": {"vacuum_step_hafnia_less_silica_eV": -0.366, "slab_gap_eV": 0.031, "highest_filled_state_shares": {"Si": 0.0, "O": 0.94, "Hf": 0.04, "Al": 0.0, "Hg": 0.01}, "lowest_empty_state_shares": {"Si": 0.01, "O": 0.59, "Hf": 0.02, "Al": 0.0, "Hg": 0.39}, "threshold_shift_V": -0.874, "largest_force_left_eV_per_angstrom": 0.168, "dopants": {"Al": {"effective_coordination_number": 4.22, "oxygen_bond_angstrom": 1.794, "share_of_its_oxygens_on_Si": 0.27, "share_of_its_oxygens_on_Hf": 0.68}, "Hg": {"effective_coordination_number": 2.61, "oxygen_bond_angstrom": 2.29, "share_of_its_oxygens_on_Si": 0.5, "share_of_its_oxygens_on_Hf": 0.33}}, "Si_O_Si_bridges": 43, "oxygens_on_one_Si": 10, "O_O_bonds": 0}, "structure_from_the_learned_potentials": {"cell_angstrom": [10.5, 10.5, 29.0], "elements": "Si Si O O O O Si Si O Si Si Si O O Si O O O O O Si Si Si O Si Si O O Si Si O Si O O O O O Si Si O O O O O O O O O O O Si O Si O O O Si O O O Si O O O O O O O O Si Si O O O O O Hf Hf Hf O O O Hf O O O O O Hf O Hf O Hf O O O O Hf O O Hf O Hf Hf Hf O O Hf Hf O Hf O O O O O Hf O O O O O Hf Hf Hf O Hf O Hf O O O O O O Hf O O O O O Hf O Hf Al Al O O Al O O O Hg Hg O Al O Al Al O O O O", "tags": "1110111010001000001010101001111100010000111001100100101001011110011001011121111112121222212121211222122211121122221211122121211222111122222211211111111111111111111", "positions_angstrom": [[1.786, 9.275, 12.403], [8.089, 1.06, 9.321], [1.813, 5.702, 9.682], [2.651, 1.291, 7.363], [3.155, 7.011, 14.559], [6.87, 9.843, 16.178], [4.364, 5.862, 14.541], [8.625, 1.405, 6.254], [8.76, 6.345, 12.154], [2.862, 2.906, 7.294], [1.826, 6.92, 8.646], [10.411, 3.842, 6.204], [4.429, 5.247, 13.025], [6.499, 3.457, 7.527], [7.624, 4.631, 7.571], [4.256, 3.054, 6.372], [7.015, 5.874, 6.747], [8.949, 10.359, 5.831], [7.492, 8.423, 13.127], [7.37, 8.236, 5.705], [0.247, 0.714, 10.904], [3.783, 0.12, 7.401], [2.927, 4.583, 10.023], [3.461, 9.398, 6.37], [7.569, 7.438, 11.84], [7.291, 8.768, 8.912], [8.755, 1.414, 7.897], [8.563, 4.39, 13.978], [7.758, 3.966, 15.327], [7.521, 3.867, 10.372], [0.493, 2.134, 11.585], [5.242, 5.405, 11.645], [2.096, 7.242, 5.5], [6.136, 8.044, 8.022], [7.091, 1.838, 5.768], [6.227, 4.177, 11.286], [9.135, 4.276, 7.117], [0.604, 6.722, 5.988], [6.324, 7.329, 6.558], [3.176, 3.6, 8.752], [2.002, 2.735, 13.695], [0.419, 10.032, 11.989], [7.302, 2.35, 9.863], [7.843, 4.937, 9.135], [9.776, 2.42, 5.622], [7.694, 8.133, 10.357], [1.58, 8.381, 9.287], [1.421, 3.504, 6.787], [3.222, 7.095, 7.823], [8.765, 3.861, 11.371], [3.409, 7.758, 6.345], [8.639, 8.682, 7.952], [9.242, 4.833, 12.577], [4.869, 7.239, 5.836], [2.925, 9.496, 11.252], [10.0, 7.893, 5.723], [8.78, 8.806, 6.304], [1.354, 0.436, 9.726], [7.026, 10.352, 9.159], [6.112, 6.741, 11.735], [1.336, 3.289, 12.338], [8.926, 8.833, 19.313], [2.512, 3.72, 11.303], [5.224, 0.85, 7.176], [3.758, 9.966, 8.862], [0.35, 4.578, 12.519], [4.242, 5.447, 10.377], [0.204, 5.249, 5.367], [0.657, 6.54, 7.605], [2.419, 9.699, 9.745], [5.748, 2.313, 6.655], [9.252, 0.633, 10.334], [0.135, 0.965, 14.816], [3.719, 2.797, 19.522], [8.021, 2.54, 23.628], [0.983, 8.092, 17.673], [4.852, 4.538, 19.471], [7.662, 9.745, 18.195], [4.88, 10.428, 16.4], [4.462, 8.8, 17.613], [5.768, 6.56, 14.924], [2.772, 6.044, 23.621], [5.304, 7.756, 19.352], [10.463, 2.542, 23.57], [8.717, 7.562, 15.97], [8.023, 6.038, 23.622], [2.765, 9.543, 23.625], [10.417, 7.795, 21.614], [9.168, 7.792, 23.2], [3.929, 9.4, 19.9], [6.581, 9.539, 22.1], [8.417, 2.666, 16.136], [9.169, 0.789, 23.202], [1.049, 6.064, 20.075], [7.694, 4.286, 21.811], [6.308, 2.536, 19.973], [8.499, 1.106, 18.246], [3.915, 0.791, 23.2], [5.167, 0.79, 21.616], [7.696, 0.787, 21.814], [9.846, 1.28, 16.575], [5.168, 7.789, 21.613], [3.915, 7.792, 23.197], [3.918, 4.292, 23.202], [7.341, 2.742, 18.236], [2.976, 0.782, 18.478], [1.665, 4.133, 18.168], [1.332, 6.044, 22.094], [6.836, 8.213, 14.985], [6.422, 9.646, 19.862], [6.581, 6.038, 22.099], [7.695, 7.791, 21.812], [5.167, 4.29, 21.617], [10.419, 0.791, 21.615], [6.882, 7.641, 17.915], [10.464, 6.044, 23.567], [0.008, 7.76, 19.475], [1.244, 1.874, 16.962], [1.003, 2.612, 19.959], [2.445, 7.795, 21.806], [2.446, 0.794, 21.809], [1.275, 9.319, 19.942], [6.58, 2.537, 22.1], [2.049, 1.255, 15.046], [1.329, 9.544, 22.095], [8.781, 3.713, 19.014], [4.722, 0.876, 19.625], [10.459, 9.544, 23.57], [1.332, 2.543, 22.097], [2.77, 2.543, 23.626], [5.87, 0.901, 17.944], [9.551, 6.188, 18.442], [6.309, 5.954, 20.005], [4.082, 1.803, 15.795], [5.206, 9.539, 23.568], [9.168, 4.288, 23.198], [5.212, 2.539, 23.574], [5.214, 6.043, 23.573], [8.017, 9.54, 23.633], [2.446, 4.293, 21.811], [6.28, 3.467, 14.959], [0.056, 4.396, 19.494], [10.418, 4.289, 21.612], [2.566, 9.341, 18.383], [10.34, 8.376, 16.277], [1.37, 6.92, 14.062], [4.84, 9.129, 14.823], [3.981, 6.25, 19.031], [3.002, 8.803, 14.925], [5.536, 3.757, 17.669], [7.758, 5.03, 16.539], [0.471, 5.673, 14.775], [5.625, 1.057, 12.445], [1.224, 4.909, 16.401], [1.519, 7.703, 12.531], [8.177, 6.498, 17.371], [1.094, 8.337, 15.061], [2.146, 2.406, 18.61], [4.896, 3.394, 16.009], [9.578, 9.856, 16.818], [2.478, 10.038, 13.689], [2.761, 10.017, 16.219], [3.859, 4.721, 15.549]]}, "structure_after_r2SCAN": {"cell_angstrom": [10.5, 10.5, 29.0], "elements": "Si Si O O O O Si Si O Si Si Si O O Si O O O O O Si Si Si O Si Si O O Si Si O Si O O O O O Si Si O O O O O O O O O O O Si O Si O O O Si O O O Si O O O O O O O O Si Si O O O O O Hf Hf Hf O O O Hf O O O O O Hf O Hf O Hf O O O O Hf O O Hf O Hf Hf Hf O O Hf Hf O Hf O O O O O Hf O O O O O Hf Hf Hf O Hf O Hf O O O O O O Hf O O O O O Hf O Hf Al Al O O Al O O O Hg Hg O Al O Al Al O O O O", "tags": "1110111010001000001010101001111100010000111001100100101001011110011001011121111112121222212121211222122211121122221211122121211222111122222211211111111111111111111", "positions_angstrom": [[1.84, 9.295, 12.413], [8.106, 1.046, 9.325], [1.843, 5.707, 9.694], [2.651, 1.291, 7.363], [3.305, 7.062, 14.523], [7.022, 9.908, 16.174], [4.503, 5.921, 14.539], [8.625, 1.405, 6.254], [8.841, 6.355, 12.122], [2.862, 2.906, 7.294], [1.826, 6.92, 8.646], [10.411, 3.842, 6.204], [4.539, 5.225, 13.04], [6.499, 3.457, 7.527], [7.624, 4.631, 7.571], [4.256, 3.054, 6.372], [7.015, 5.874, 6.747], [8.949, 10.359, 5.831], [7.605, 8.44, 13.124], [7.37, 8.236, 5.705], [0.276, 0.714, 10.91], [3.783, 0.12, 7.401], [2.969, 4.599, 10.009], [3.461, 9.398, 6.37], [7.651, 7.456, 11.832], [7.291, 8.768, 8.912], [8.755, 1.414, 7.897], [8.66, 4.393, 13.939], [7.934, 4.015, 15.332], [7.565, 3.859, 10.359], [0.557, 2.136, 11.584], [5.293, 5.442, 11.625], [2.096, 7.242, 5.5], [6.136, 8.044, 8.022], [7.091, 1.838, 5.768], [6.259, 4.162, 11.304], [9.135, 4.276, 7.117], [0.604, 6.722, 5.988], [6.324, 7.329, 6.558], [3.176, 3.6, 8.752], [2.156, 2.726, 13.652], [0.462, 10.048, 12.015], [7.322, 2.342, 9.879], [7.843, 4.937, 9.135], [9.776, 2.42, 5.622], [7.734, 8.139, 10.35], [1.578, 8.375, 9.298], [1.421, 3.504, 6.787], [3.222, 7.095, 7.823], [8.808, 3.869, 11.354], [3.409, 7.758, 6.345], [8.639, 8.682, 7.952], [9.335, 4.847, 12.533], [4.869, 7.239, 5.836], [2.95, 9.511, 11.24], [10.0, 7.893, 5.723], [8.78, 8.806, 6.304], [1.358, 0.43, 9.72], [7.026, 10.352, 9.159], [6.194, 6.743, 11.74], [1.424, 3.281, 12.319], [9.111, 8.888, 19.322], [2.607, 3.72, 11.297], [5.224, 0.85, 7.176], [3.758, 9.966, 8.862], [0.433, 4.568, 12.487], [4.291, 5.468, 10.368], [0.204, 5.249, 5.367], [0.657, 6.54, 7.605], [2.421, 9.694, 9.737], [5.748, 2.313, 6.655], [9.274, 0.645, 10.347], [0.258, 1.022, 14.822], [3.893, 2.846, 19.533], [8.211, 2.579, 23.65], [1.151, 8.14, 17.689], [5.023, 4.592, 19.526], [7.832, 9.777, 18.208], [5.043, 10.486, 16.434], [4.644, 8.874, 17.656], [5.92, 6.602, 14.879], [2.961, 6.084, 23.644], [5.501, 7.763, 19.385], [10.653, 2.582, 23.593], [8.883, 7.62, 15.965], [8.213, 6.078, 23.645], [2.954, 9.583, 23.648], [10.607, 7.834, 21.636], [9.358, 7.831, 23.223], [4.09, 9.411, 19.894], [6.771, 9.579, 22.123], [8.553, 2.715, 16.128], [9.358, 0.828, 23.225], [1.236, 6.102, 20.083], [7.884, 4.326, 21.833], [6.476, 2.576, 19.993], [8.664, 1.143, 18.257], [4.105, 0.83, 23.223], [5.357, 0.829, 21.638], [7.886, 0.826, 21.837], [9.994, 1.326, 16.603], [5.358, 7.828, 21.636], [4.105, 7.832, 23.22], [4.107, 4.331, 23.224], [7.514, 2.768, 18.291], [3.173, 0.828, 18.476], [1.834, 4.163, 18.17], [1.521, 6.084, 22.117], [6.989, 8.26, 14.998], [6.583, 9.671, 19.868], [6.771, 6.078, 22.122], [7.885, 7.83, 21.835], [5.357, 4.329, 21.64], [10.608, 0.83, 21.637], [7.056, 7.686, 17.901], [10.654, 6.083, 23.59], [0.187, 7.785, 19.502], [1.396, 1.888, 16.976], [1.185, 2.64, 19.973], [2.635, 7.834, 21.829], [2.636, 0.833, 21.831], [1.458, 9.375, 19.954], [6.77, 2.576, 22.123], [2.153, 1.266, 15.042], [1.518, 9.583, 22.118], [8.983, 3.76, 18.971], [4.896, 0.957, 19.659], [10.649, 9.583, 23.592], [1.522, 2.582, 22.12], [2.96, 2.583, 23.649], [6.027, 0.955, 17.963], [9.722, 6.249, 18.439], [6.503, 5.99, 20.006], [4.266, 1.88, 15.761], [5.396, 9.579, 23.59], [9.358, 4.327, 23.22], [5.402, 2.579, 23.597], [5.404, 6.083, 23.596], [8.206, 9.579, 23.656], [2.636, 4.332, 21.833], [6.405, 3.517, 14.974], [0.25, 4.431, 19.521], [10.608, 4.328, 21.634], [2.713, 9.389, 18.381], [10.506, 8.418, 16.305], [1.5, 6.949, 14.084], [4.983, 9.177, 14.849], [4.159, 6.287, 19.062], [3.149, 8.851, 14.922], [5.73, 3.819, 17.697], [7.9, 5.12, 16.483], [0.647, 5.654, 14.756], [5.372, 2.395, 13.121], [1.347, 4.943, 16.424], [1.583, 7.723, 12.55], [8.358, 6.555, 17.367], [1.251, 8.362, 15.088], [2.323, 2.443, 18.624], [5.029, 3.48, 16.107], [9.756, 9.904, 16.827], [2.571, 10.067, 13.684], [2.919, 10.071, 16.217], [4.028, 4.793, 15.579]]}, "run_times": ["melt and quench of 2 cells with the learned potential PET-MAD, 64 runs (163 atoms): 2,232 to 5,127 s each on 4 vCPUs (AMD EPYC, Intel Xeon).", "r²SCAN relaxation, 123 runs (163 atoms): 96 to 1,731 s each on 16 vCPUs (AMD EPYC, Intel Xeon).", "HSE06 single point, 3 runs (163 atoms): 412 to 767 s each on 16 vCPUs (AMD EPYC, Intel Xeon)."]}